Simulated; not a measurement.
{"formula": "RbBe2AlF8", "space_group": "R-3m", "property": "relaxed structure and formation energy", "method": {"name": "r²SCAN", "program": "dft", "known_error": "On oxides and halides in our tests, it missed measured formation enthalpies by 0.07 eV per atom and volumes by 1% on average. Its competing phases and elements may have used any of our builds. Put on one zero, their energies agreed within 0.13 meV per atom in nine of ten, but about one magnetic run in fifty ended in another state."}, "notes": ["A learned potential took the relaxation's first steps, and DFT finished it. No distortion of lower symmetry was looked for, except any that an order of spins or orbitals brings, so the crystal may be unstable against one.", "The hull is built from a list of measured and predicted phases of these elements, in the same method. Most of those were relaxed by a learned potential and then loosely by DFT, which in a few left the potential's cell as it was.", "A label such as F1 counts that element's sites, in the structure's order.", "The formation energy is relative to bcc Rb, hcp Be, fcc Al and F₂ molecules.", "Our list of phases has no other structure of this formula, so none was compared.", "The gap of a halide in r²SCAN is typically 25 to 35% too narrow, by our tests."], "values": {"formation_energy_eV_per_atom": -3.556, "energy_above_hull_meV_per_atom": 23, "cohesive_energy_eV_per_atom": 5.14, "band_gap_eV": 7.68, "gap_is_direct": false, "least_direct_gap_eV": 7.8, "density_g_per_cm3": 2.75, "volume_Å3_per_atom": 14.23, "magnetic_order": "none", "dimensions_of_bonding": 3, "is_polar": false, "nearest_neighbours_Å": {"Be–F": 1.48, "Al–F": 1.79, "Rb–F": 3.01}, "neighbours": {"Rb": "6 F at 3.01 Å", "Be": "4 F (1 at 1.48 and 3 at 1.56 Å) [BeF₄ tetrahedron]", "Al": "6 F at 1.79 Å [AlF₆ octahedron]", "F1": "1 Be at 1.48 Å and 3 Rb at 3.01 Å", "F2": "1 Be at 1.56 Å and 1 Al at 1.79 Å"}, "shortest_distances_of_other_pairs_Å": {"Be–Al": 3.33, "Rb–Be": 3.68}, "lowest_mixture_of_other_formulas": [{"formula": "RbBe2F5", "space_group": "P1", "share_of_atoms": 0.667, "formation_energy_eV_per_atom": -3.434, "structure_is_from": "the Materials Project"}, {"formula": "AlF3", "space_group": "R-3c", "share_of_atoms": 0.333, "formation_energy_eV_per_atom": -3.87, "structure_is_from": "the Materials Project"}], "energy_above_that_mixture_meV_per_atom": 23}, "structure": {"cell": {"a": 5.03, "c": 23.378}, "sites": [["Rb", "3a", 0, 0, 0], ["Be", "6c", 0, 0, 0.2365], ["Al", "3b", 0, 0, 0.5], ["F", "6c", 0, 0, 0.2999], ["F", "18h", 0.1667, 0.8333, 0.2118]], "relaxed_in": "r²SCAN", "before_relaxation": {"source": "a calculated one from the Alexandria database", "space_group": "R-3m", "cell": {"a": 5.091, "c": 23.39}, "sites": [["Rb", "3a", 0, 0, 0], ["Be", "6c", 0, 0, 0.2369], ["Al", "3b", 0, 0, 0.5], ["F", "6c", 0, 0, 0.3007], ["F", "18h", 0.1667, 0.8333, 0.2122]]}}, "notes_on_the_results": {"notes": ["Through its 4 F, Be shares corners with 3 Al. Through its 6 F, Al shares corners with 6 Be. That count leaves out Rb.", "No moments survive from a start with parallel spins.", "The band gap is indirect, from the zone-boundary point k = (0, 0, 1.5) to Γ. The least direct gap lies at Γ. Here k is in the reciprocal axes of the conventional cell."]}, "run_times": {"relaxation_and_ground_state": ["The learned potential PET-MAD, first guess at the structure, which DFT may not use (12 atoms): 11 s on 4 vCPUs (AMD EPYC).", "r²SCAN single point, 2 runs (12 atoms): 5 s (64 k-points, spin-polarised) and 7 s (256 k-points) on 4 vCPUs (AMD EPYC).", "r²SCAN relaxation (12 atoms, 64 k-points, 5 steps): 7 s on 4 vCPUs (AMD EPYC).", "r²SCAN single point with band energies, 3 runs (12 atoms, 64 k-points): from 7 s (bands at 13 k-points) to 8 s (bands at 50 k-points) on 4 vCPUs, summing to 22 s.", "Together these used 3.5 vCPU-minutes."]}}